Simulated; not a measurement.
{"formula": "FrZnSbTe3", "space_group": "Cmcm", "property": "electric field gradients and quadrupole couplings", "method": {"name": "r²SCAN+rVV10", "program": "dft", "known_error": "In our tests on 74 crystals, 83 quadrupole couplings of various elements lay typically 10% from the measured ones, and within 25% four times in five, though small ones can be far off."}, "notes": ["The gradients are for atoms at rest. Vzz is the tensor's principal value of largest size. A coupling is the size of eQVzz/h, for the isotope's tabulated quadrupole moment Q (Stone, IAEA, INDC(NDS)-0833, 2021). A site's number counts its element's sites in the structure's order.", "Spin–orbit coupling is left out, which can move the gradients at and beside Sb and Te. In our tests it moved some heavy elements' by next to nothing, and Bi's in Bi₂Se₃ by over half.", "We haven't compared a gradient at Fr with measurement, so the known error doesn't cover it.", "The remaining notes are on the crystal's structure and ground state.", "Nearly all the compounds of Fr from which the hull is built are copies of like elements' compounds, so a missing competing phase is likelier than usual."], "caution": "Some of these results are doubtful; see the notes after them.", "structure": {"cell": {"a": 4.4, "b": 16.868, "c": 11.648}, "sites": [["Fr", "4c", 0, 0.2592, 0.25], ["Zn", "4c", 0, 0.5469, 0.25], ["Sb", "4a", 0, 0, 0], ["Te", "4c", 0, 0.9513, 0.25], ["Te", "8f", 0, 0.3777, 0.5511]], "relaxed_in": "r²SCAN+rVV10", "starting_structure": "a guess, made by putting other elements into another crystal's structure, with its cell estimated from like compounds, by learned potentials and a fit to DFT's volumes"}, "values": {"sites": {"Fr": {"Vzz_1e21_V_per_m2": 13.6, "asymmetry": 0.21}, "Zn": {"Vzz_1e21_V_per_m2": -2.4, "asymmetry": 0.26, "isotope": "67Zn", "quadrupole_coupling_size_MHz": 7.08, "highest_NQR_line_MHz": 2.1}, "Sb": {"Vzz_1e21_V_per_m2": 2.49, "asymmetry": 0.11, "Vzz_axis": "at 28° to its shortest bond (to Te)", "isotope": "121Sb", "quadrupole_coupling_size_MHz": 32.7, "highest_NQR_line_MHz": 9.79}, "Te1": {"Vzz_1e21_V_per_m2": 32.8, "asymmetry": 0.43}, "Te2": {"Vzz_1e21_V_per_m2": -6.28, "asymmetry": 0.62}}}, "ground_state": {"method": "r²SCAN+rVV10", "program": "dft", "energy_above_hull_meV_per_atom": 0, "magnetic_order": "none"}, "notes_on_the_results": {"notes": ["Among the atoms of Sb, Vzz lies along 2 different directions.", "By Löwdin's projections, Sb's p orbital along the axis of Vzz holds 0.87 electrons, and the two across it 0.90 each on average. These counts move charge from anions to cations, so they compare only between sites with like neighbours, and to about 0.03 electron. In our tests an imbalance of under 0.2 electron followed the gradient poorly.", "At Fr, Zn, Te1 and Te2, a coarser mesh of k-points may change the gradient by up to a quarter, or by 0.04 × 10²¹ V/m² where it is small.", "The remaining notes are on the crystal's structure and ground state.", "The ground state's bands, in r²SCAN+rVV10, touch or overlap only slightly, and that functional can close a real gap."]}, "run_times": {"this_property": ["r²SCAN+rVV10 single point with electric field gradients, 2 runs (12 atoms): 34 s (240 k-points) and 51 s (450 k-points) on 16 vCPUs (Intel Xeon).", "r²SCAN+rVV10 single point (12 atoms, 240 k-points): 38 s on 16 vCPUs (Intel Xeon).", "Together these used 33 vCPU-minutes."]}}